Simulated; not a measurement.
{"formula": "Cu7Mn11O24", "space_group": "C2/m", "property": "Bader charges", "method": {"name": "r²SCAN+U (U = 3 eV on Cu and 1.7 eV on Mn), with Bader's analysis of the density", "program": "our DFT code", "known_error": "In our tests on over 100 crystals, our DFT code's and VASP's mean charges of an element differed by 0.01 e in the median, and by about 0.3 e at most, in perchlorates, where our DFT code's match a calculation with all the electrons."}, "notes": ["Sites are numbered by element in the order of the structure's list, and are given only where an element's atoms differ by 0.05 e or more.", "A Bader charge is not an oxidation state: in a salt it's usually smaller, and in an alloy it also counts how the atoms share the space.", "Our own script averages the atoms' charges, and gives any maximum of the density on a bond between two like atoms of a non-metal or metalloid to those atoms.", "The remaining notes are on the crystal's structure and ground state.", "In our tests on ten oxides and oxychlorides of divalent Cu, the gap in r²SCAN with a U missed measured ones by 0.4 eV on average, and was from 1.0 too narrow to 0.4 too wide.", "r²SCAN+U can choose the wrong magnetic order, or give one to a crystal that really has none.", "Where Cu is beyond divalent, the gap and the moments can be false: r²SCAN with a U gave both to LaCuO₃, whose films are paramagnetic metals (Wang et al., arXiv:2504.07369, 2025)."], "caution": "The crystal's structure or ground state is in some doubt; see the notes after the results.", "structure": {"cell": {"a": 10.115, "b": 17.859, "c": 6.037, "beta": 126.71}, "sites": [["Cu", "2a", 0, 0, 0], ["Cu", "4i", 0.3663, 0, 0.6007], ["Cu", "8j", 0.1233, 0.1664, 0.3626], ["Mn", "2c", 0, 0, 0.5], ["Mn", "4e", 0.25, 0.25, 0], ["Mn", "4g", 0, 0.3365, 0], ["Mn", "4h", 0, 0.3374, 0.5], ["Mn", "8j", 0.2491, 0.0819, 0.9858], ["O", "4i", 0.237, 0, 0.759], ["O", "4i", 0.2421, 0, 0.1914], ["O", "8j", 0.0138, 0.41, 0.7813], ["O", "8j", 0.0171, 0.0753, 0.7421], ["O", "8j", 0.0127, 0.2616, 0.7802], ["O", "8j", 0.2368, 0.339, 0.7779], ["O", "8j", 0.2353, 0.3409, 0.2197]], "relaxed_in": "r²SCAN+U (U = 3 eV on Cu and 1.7 eV on Mn)", "starting_structure": "a calculated one from the Materials Project"}, "values": {"mean_charges_e": {"Cu": 0.93, "Mn": 1.9, "O": -1.14}, "charges_of_unlike_sites_e": {"Cu1": 1.22, "Cu2": 0.88, "Cu3": 0.88, "Mn1": 1.96, "Mn2": 1.8, "Mn3": 1.96, "Mn4": 1.8, "Mn5": 1.95, "O1": -1.09, "O2": -1.12, "O3": -1.15, "O4": -1.11, "O5": -1.17, "O6": -1.16, "O7": -1.14}, "mean_basin_volumes_Å3": {"Cu": 11.9, "Mn": 7.3, "O": 11.4}}, "ground_state": {"method": "r²SCAN+U", "program": "our DFT code", "energy_above_hull_meV_per_atom": 27, "magnetic_order": "ferrimagnetic", "kind_of_order_is_decided_in_this_method": false}, "notes_on_the_results": {"notes": ["The remaining notes are on the crystal's structure and ground state.", "The magnetic order is undecided, since the lowest states are too close to rank with confidence."]}, "run_times": {"this_property": ["Our DFT code, r²SCAN+U single point with Bader charges (42 atoms, 192 k-points, spin-polarised): 5.5 min on 16 vCPUs (Intel Xeon)."]}}